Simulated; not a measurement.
{"defect": "interstitial H", "place": "0.7 Å into the amorphous SiO₂ from interface 1, orthorhombic HfO₂(100) under amorphous SiO₂", "stack": "orthorhombic HfO₂(100) on amorphous SiO₂", "series": ["interstitial H in a stack of orthorhombic HfO₂(100) on amorphous SiO₂, by its depth at interface 1, orthorhombic HfO₂(100) under amorphous SiO₂"], "model": "The clean cell has 261 atoms and is 11.3 × 11.3 Å in the plane. It repeats 13 Å of orthorhombic HfO₂ and 13 Å of amorphous SiO₂, with no vacuum. The periodic stack has 13 Å of orthorhombic HfO₂(100), at its own lattice, and 13 Å of amorphous SiO₂, with two abrupt interfaces and no hydrogen. The crystal's longest axis is normal to the interfaces, so it is polarised along them, and not across them. The glass was melted and quenched between the crystal's faces, with springs to keep the crystal whole, on the learned potential NEP89, and then annealed on the learned potential PET-MAD, while a restraint kept the layers from polarising along the normal. This one was chosen from 8 that r²SCAN relaxed, by their energies, gaps, built-in fields and odd coordinations. r²SCAN aged it by keeping whichever of 210 local disturbances lowered it, and relaxed its atoms and its period. It is one model of many possible local structures.", "method": "Plane-wave PAW DFT in our DFT code, with waves that fade out about a cutoff of 510 eV and end at 561, the one k-point (¼, ¼, ¼) and 0.01 eV of Gaussian smearing. The meta-GGA r²SCAN and the screened hybrid HSE06 each relaxed all the atoms, at a fixed lattice. The learned potential PET-MAD, which knows no charge, relaxed 74 starts near this site and proposed 18 forms. Rough neutral single points, and then the relaxed states' orbitals, suggested which charges could be stable with the Fermi level between about -0.5 and 6.9 eV on HSE06's scale below. No charge past ±4 was tried, nor past ±2 in a cell that differs from the clean one only by an O atom or an added H. r²SCAN relaxed the likeliest forms, and some that were built by rule, with the charge +1, 0 or −1. In each charge that it held, it also relaxed any new form among the lowest two that another learned potential found from those forms and 32 or more distortions. That search had two rounds, whose starts and forms are counted together, repeats included. The second had more and other distortions, and handed up to twice as many forms to r²SCAN. HSE06 relaxed the lowest of them and further starts, with the charge +1, 0 or −1. Each charge's lowest state was then solved again, in every functional, with a free spin and a search for lower electronic states. A charge counts only if it stays at the defect. Its periodic images are removed by this study's own solution of Komsa and Pasquarello's model, with a Gaussian charge and a fitted dipole between layers of calculated permittivity, lined up at the far atoms. As a check, HSE06 relaxed each state again in a cell of twice the area, without that search. A layer's band edges are calculated apart, in the same functional on a k-mesh, and lined up by the potential at its inner atoms. They are the bulk material's, and lack a thin layer's confinement, though a monolayer's are those of the lone sheet. A crystal's have r²SCAN's shift from spin–orbit coupling, which nothing else has, and a glass's lie in the tails of its bands. No energy has vibrations or temperature.", "known_errors": "Against 10 measured levels of dangling bonds at Si and SiC under SiO₂, HSE06 was 0.58 eV off on average (28% of the gap). That failed our check, as it did no better between like cases than predicting no change. On Si its +1/0 levels were on average 0.31 eV too low (28%), and its 0/−1 levels 0.13 eV too high (12%). On SiC those of a C adatom over a second-layer C, which may not be the measured centre, were 2.01 eV too high (62%). Against 46 measured levels of main-group defects in bulk crystals, placed in the middle of such stacks' channels, HSE06 gave a value for 43, and was 0.13 eV off on average (7% of the gap). That missed our marks, but beat predicting no change between like cases. Against 24 measured levels of transition metals placed likewise, HSE06 was 0.18 eV off on average (13% of the gap). That passed our check. Against 9 measured levels in insulators, which are less surely assigned, HSE06 gave a value for 7, and was 0.54 eV off on average (8% of the insulator's calculated gap), mostly too low. That missed our marks, but beat predicting no change between like cases. Against 36 measured valence offsets at insulators, HSE06 was 0.73 eV off on average (36% of their size), mostly too low. That missed our marks, but beat predicting no change between like cases. HSE06's isotropic hyperfine couplings were a median of 22% from 9 measured ones. That missed our marks, but beat predicting no change between like cases. This stack's HSE06 barrier for holes from orthorhombic HfO₂ into amorphous SiO₂, as a mean over its interfaces, is 0.52 eV (52%) under the median of 2 laboratories' measurements. A 4×4 k-mesh moved r²SCAN's formation energies of seven defects by up to 0.03 eV (about 1%) in a stack on Si that is 12 Å wide, and a Si vacancy's by 0.18 eV (about 5%) in one of 11 Å. The search for forms had one round unless the method says two, and it can miss a lower one, above all in a glass. After one round, a harder search put some charge over 0.1 eV lower in r²SCAN in 18 of 70 random defects, by 0.55 eV on average (19% of those formation energies) and up to 1.3. After two, a third round did so in 8 of 50 others, by 0.47 eV on average (23% of those formation energies) and up to 1.0. A state with fewer than two unpaired electrons had our DFT code's light search for lower electronic states, and its standard one lowered none of 180 such states. In 139 defects, VASP's r²SCAN levels on the same structures differed by 0.02 eV on average (0.8% of the first layer's HSE06 gap).", "notes": ["The defect may have further levels in its own layer's wider gap, since a charge whose orbital lies in the bands of orthorhombic HfO₂ can't be kept on it here.", "At a level outside the gap of orthorhombic HfO₂, one of the two charges would in time give its carrier to those bands. It stays at the defect here, since this thin cell's gap is wider or its own atoms hold it."], "conventions": "Edges, levels and orbitals count from each functional's own valence edge of orthorhombic HfO₂, where that layer comes nearest to the defect. A formation energy has the Fermi level there, and exchanges atoms with H₂ molecules. Atoms keep their numbers in the clean stack. The near atoms' places count from the defect's centre, with z across the layers. Each is at its periodic image nearest that, so a bond may cross the cell's edge. An IAO charge is an atom's charge in our DFT code's intrinsic atomic orbitals. A distortion includes any shift of whole layers against each other, which so small a cell can exaggerate.", "band_edges_eV": {"HSE06": {"orthorhombic HfO₂": {"valence": 0.0, "conduction": 6.03}, "amorphous SiO₂": {"valence": -0.55, "conduction": 6.92}}, "HISS": {"orthorhombic HfO₂": {"valence": 0.0, "conduction": 6.91}, "amorphous SiO₂": {"valence": -0.59, "conduction": 7.95}}, "TASK": {"orthorhombic HfO₂": {"valence": 0.0, "conduction": 5.81}, "amorphous SiO₂": {"valence": -0.54, "conduction": 7.95}}, "r²SCAN": {"orthorhombic HfO₂": {"valence": 0.0, "conduction": 4.89}, "amorphous SiO₂": {"valence": -0.48, "conduction": 5.89}}, "G₀W₀ from HSE06, in the bulk crystal, on HSE06's scale, with no like correction to the defect's levels": {"known_error": "G₀W₀'s edges aren't shown to be better than the hybrids'. It has no vertex terms or vibrations, its gap of Si is 1.41 eV, or 26% over the 1.12 measured at room temperature, and a start from r²SCAN made seven crystals' gaps 6 to 15% narrower.", "orthorhombic HfO₂": {"valence": -0.82, "conduction": 6.08}}}, "lowest held charges as the Fermi level rises through the gap of orthorhombic HfO₂": {"HSE06": ["+1", "−1"], "HISS": ["+1", "−1"], "TASK": ["+1", "−1"], "r²SCAN": ["+1", "−1"]}, "charge_transition_levels": [{"charges": "+1/0", "eV": {"HSE06": 7.24, "HISS": 8.01, "TASK": 6.78}, "against orthorhombic HfO₂": {"over the conduction edge": ["HSE06", "HISS", "TASK"]}, "in_HSE06": {"both_charges_can_be_the_lowest": false, "note": "The two charges differ in their bonds, so the distortion and any relaxation energy include that rebonding, which may have a barrier.", "from the edges of orthorhombic HfO₂, eV": {"over_valence": 7.24, "under_conduction": -1.21}, "from the edges of amorphous SiO₂, eV": {"over_valence": 7.79, "under_conduction": -0.32}, "eV in a cell of twice the area": 7.28}}, {"charges": "+1/−1", "eV": {"HSE06": 4.1, "HISS": 4.81, "TASK": 3.45, "r²SCAN": 3.2}, "against orthorhombic HfO₂": {"in the gap": ["HSE06", "HISS", "TASK", "r²SCAN"]}, "in_HSE06": {"both_charges_can_be_the_lowest": true, "mass_weighted_distortion_angstrom_root_u": 8.1, "note": "The two charges differ in their bonds, so the distortion and any relaxation energy include that rebonding, which may have a barrier.", "from the edges of orthorhombic HfO₂, eV": {"over_valence": 4.1, "under_conduction": 1.93}, "from the edges of amorphous SiO₂, eV": {"over_valence": 4.64, "under_conduction": 2.83}, "eV in a cell of twice the area": 4.09}}, {"charges": "0/−1", "eV": {"HSE06": 0.95, "HISS": 1.6, "TASK": 0.12}, "against orthorhombic HfO₂": {"in the gap": ["HSE06", "HISS", "TASK"]}, "in_HSE06": {"both_charges_can_be_the_lowest": false, "mass_weighted_distortion_angstrom_root_u": 4.1, "from the edges of orthorhombic HfO₂, eV": {"over_valence": 0.95, "under_conduction": 5.08}, "from the edges of amorphous SiO₂, eV": {"over_valence": 1.5, "under_conduction": 5.98}, "at the fixed atoms of charge 0": {"vertical_level_eV": 2.79, "relaxation_energy_eV": 1.84}, "eV in a cell of twice the area": 0.9}}], "U = E(q+1) + E(q−1) − 2E(q), in eV, by q": {"0": {"HSE06": -6.29, "HISS": -6.41, "TASK": -6.66}}, "charge_states": [{"charge": "+1", "formation_energy_eV": {"HSE06": -3.89, "HISS": -4.63, "r²SCAN": -3.0}, "in_HSE06": {"net_spin_moment_mu_B": 0, "atoms": [{"atom": "H262", "bonds_angstrom": {"O243": 0.967}, "iao_charge": 0.41}], "new_bonds_angstrom": {"O243–H262": 0.97}, "largest_move_of_a_host_atom_angstrom": {"within 5 Å": 0.15, "beyond": 0.11}, "included_correction_for_periodic_images_eV": 0.06, "near_atoms_angstrom": {"O254": [1.58, 0.52, 1.19], "Si169": [2.14, 0.71, -0.25], "O233": [2.15, -0.69, -1.04], "O121": [-0.32, 0.0, -2.49], "O214": [1.4, 1.8, -1.17], "O241": [-1.97, 1.63, -0.47], "H262": [-1.08, -2.54, -0.04], "Hf46": [0.65, -1.72, -2.07], "O243": [-1.05, -2.37, -0.99], "O210": [0.06, -0.61, 2.91], "Si162": [1.61, -0.4, 2.52], "Hf41": [-0.41, 2.08, -2.18], "O213": [-0.73, 2.81, 1.78], "Si165": [-1.62, 2.98, 0.45], "O197": [-3.32, -0.93, -0.59], "O225": [1.44, -3.17, -0.76], "O190": [-0.66, 3.62, -0.71]}}, "change of HSE06's formation energy in a cell of twice the area, eV": 0.01, "higher_forms_without_the_electronic_search": {"r²SCAN": [{"eV_higher": 0.93, "net_spin_moment_mu_B": 0, "new_bonds_angstrom": {"O241–H262": 0.97}, "broken_bonds_angstrom": {"Hf41–O241": 2.88}}, {"eV_higher": 1.14, "net_spin_moment_mu_B": 0, "new_bonds_angstrom": {"O121–H262": 0.98}}]}}, {"charge": "0", "formation_energy_eV": {"HSE06": 3.35, "HISS": 3.38}, "in_HSE06": {"net_spin_moment_mu_B": 1, "atoms": [{"atom": "H262", "bonds_angstrom": {"Si169": 1.476}, "iao_charge": -0.16}, {"atom": "O243", "bonds_angstrom": {"Hf46": 2.117, "Hf42": 2.152}, "bond_angles_degrees": [114.3], "iao_charge": -0.44, "iao_charge_in_the_clean_stack": -0.71}, {"atom": "Si169", "bonds_angstrom": {"H262": 1.476, "O254": 1.585, "O214": 1.623, "O233": 1.629}, "bond_angles_degrees": [104.6, 106.1, 107.0, 107.9, 110.6, 119.6], "iao_charge": 1.5, "iao_charge_in_the_clean_stack": 1.78}, {"atom": "O242", "bonds_angstrom": {"Si154": 1.649, "Hf44": 2.151, "Hf50": 2.26}, "bond_angles_degrees": [108.0, 122.0, 125.4], "iao_charge": -0.86, "iao_charge_in_the_clean_stack": -0.87}], "new_bonds_angstrom": {"Si169–H262": 1.48}, "broken_bonds_angstrom": {"Si169–O242": 2.74}, "largest_move_of_a_host_atom_angstrom": {"within 5 Å": 0.76, "beyond": 0.24}, "hirshfeld_spins": {"O243": 0.79}, "hyperfine_couplings_MHz": [{"atom": "O243", "isotope": "O-17", "isotropic": -39.3, "principal_values": [-294.2, 88.1, 88.3]}, {"atom": "O225", "isotope": "O-17", "isotropic": -11.9, "principal_values": [-47.6, 5.7, 6.1]}, {"atom": "O197", "isotope": "O-17", "isotropic": -21.9, "principal_values": [-34.8, -15.6, -15.4]}, {"atom": "Hf42", "isotope": "Hf-177", "isotropic": -12.0, "principal_values": [-13.9, -12.7, -9.3]}], "localised_orbitals": [{"eV": 2.33, "spin": "down", "filling": 0.0, "share_on_the_near_atoms": 0.9, "largest_shares": {"O243": 0.71}}], "included_correction_for_periodic_images_eV": 0.0, "near_atoms_angstrom": {"H262": [0.0, 0.0, 0.0], "Si169": [1.39, 0.47, -0.18], "O233": [2.12, -0.71, -1.04], "O254": [2.05, 0.61, 1.25], "O214": [1.32, 1.77, -1.16], "O121": [-0.39, -0.01, -2.55], "O241": [-1.98, 1.64, -0.49], "O243": [-1.04, -2.28, -0.98], "Hf46": [0.65, -1.7, -2.12], "O210": [0.21, -0.42, 2.81], "Hf41": [-0.46, 2.08, -2.21], "Si162": [1.81, -0.33, 2.54], "O213": [-0.72, 2.81, 1.78], "Si165": [-1.62, 2.98, 0.45], "O197": [-3.24, -0.95, -0.63], "O225": [1.25, -3.15, -0.78], "O190": [-0.67, 3.62, -0.72], "O242": [3.99, 1.15, -0.71], "Hf42": [-2.83, -2.55, -2.13], "Hf44": [3.97, -0.5, -2.09], "Hf50": [3.06, 2.94, -1.75], "Si154": [5.02, 1.32, 0.56]}}, "change of HSE06's formation energy in a cell of twice the area, eV": 0.04}, {"charge": "−1", "formation_energy_eV": {"HSE06": 4.3, "HISS": 4.98, "r²SCAN": 3.4}, "in_HSE06": {"net_spin_moment_mu_B": 0, "atoms": [{"atom": "H262", "bonds_angstrom": {"Si169": 1.48}, "iao_charge": -0.16}, {"atom": "Si169", "bonds_angstrom": {"H262": 1.48, "O254": 1.591, "O233": 1.618, "O214": 1.622}, "bond_angles_degrees": [104.4, 107.1, 107.3, 107.7, 111.5, 118.0], "iao_charge": 1.5, "iao_charge_in_the_clean_stack": 1.78}, {"atom": "O242", "bonds_angstrom": {"Si154": 1.645, "Hf44": 2.156, "Hf50": 2.277}, "bond_angles_degrees": [108.2, 121.0, 125.7], "iao_charge": -0.87, "iao_charge_in_the_clean_stack": -0.87}], "new_bonds_angstrom": {"Si169–H262": 1.48}, "broken_bonds_angstrom": {"Si169–O242": 2.72}, "largest_move_of_a_host_atom_angstrom": {"within 5 Å": 0.8, "beyond": 0.23}, "included_correction_for_periodic_images_eV": 0.05, "near_atoms_angstrom": {"H262": [-0.03, -0.02, -0.02], "Si169": [1.36, 0.45, -0.21], "O254": [2.01, 0.58, 1.23], "O233": [2.06, -0.73, -1.07], "O214": [1.31, 1.77, -1.15], "O241": [-1.98, 1.62, -0.49], "O121": [-0.36, 0.0, -2.59], "Hf46": [0.49, -1.8, -2.04], "O210": [0.2, -0.44, 2.82], "O243": [-1.06, -2.51, -1.13], "Hf41": [-0.46, 2.08, -2.22], "Si162": [1.81, -0.34, 2.53], "O213": [-0.72, 2.8, 1.77], "Si165": [-1.63, 2.96, 0.44], "O197": [-3.32, -0.94, -0.61], "O225": [1.47, -3.21, -0.77], "O190": [-0.68, 3.61, -0.72], "O242": [3.95, 1.12, -0.71], "Hf44": [3.92, -0.53, -2.09], "Hf50": [3.05, 2.94, -1.74], "Si154": [4.99, 1.3, 0.55]}}, "change of HSE06's formation energy in a cell of twice the area, eV": -0.01, "higher_forms_without_the_electronic_search": {"r²SCAN": [{"eV_higher": 1.2, "net_spin_moment_mu_B": 0, "new_bonds_angstrom": {"Hf42–H262": 1.96, "Hf46–H262": 1.89, "Hf47–O243": 2.33}, "broken_bonds_angstrom": {"Hf46–O103": 3.07}}]}}], "charges_tried_and_not_held": {"r²SCAN": {"0": "an electron lay in the stack's own empty states, wholly or in part"}}, "agreement_of_the_functionals": {"formation_energies_of_one_sign": "3 of 3"}, "run_times": ["r²SCAN relaxation in our DFT code, 19 runs (261 to 262 atoms): 95 to 1,677 s each on 16 vCPUs (AMD EPYC, AMD EPYC 9755, Intel Xeon).", "search of the defect's forms with the learned potential PET-MAD, 2 runs (262 atoms): 353 to 484 s each on 16 vCPUs (AMD EPYC, Intel Xeon).", "r²SCAN single point with a search for lower states in our DFT code (261 atoms): 261 s on 16 vCPUs (AMD EPYC).", "r²SCAN rough single points on the proposed forms in our DFT code, 6 runs (262 atoms): 55 to 366 s each on 16 vCPUs (AMD EPYC, AMD EPYC 9755, Intel Xeon, Intel Xeon 6975P-C, Intel Xeon Platinum 8488C).", "relaxations with a learned potential, and not DFT, 4 runs (262 atoms): 7 to 18 s each on one shared H100.", "r²SCAN single point with a search for lower states in our DFT code, 2 runs (262 atoms): 229 to 248 s each on 32 vCPUs (AMD EPYC, Intel Xeon).", "HSE06 relaxation in our DFT code, 4 runs (261 to 262 atoms): 481 to 3,116 s each on 32 vCPUs (AMD EPYC, AMD EPYC 9755).", "HSE06 single point with a search for lower states in our DFT code (261 atoms): 63 s on one H200.", "HSE06 single point with a search for lower states in our DFT code, 4 runs (262 atoms): 1,563 to 2,304 s each on 32 vCPUs (AMD EPYC, Intel Xeon).", "HISS single point with a search for lower states in our DFT code, 3 runs (262 atoms): 1,362 to 2,301 s each on 32 vCPUs (AMD EPYC).", "HISS single point with a search for lower states in our DFT code (261 atoms): 75 s on one H200.", "TASK single point with a search for lower states in our DFT code, 3 runs (262 atoms): 255 to 459 s each on 32 vCPUs (Intel Xeon).", "TASK single point with a search for lower states in our DFT code (261 atoms): 414 s on 16 vCPUs (AMD EPYC).", "HSE06 relaxation in our DFT code (522 atoms): 42 s on one H200.", "HSE06 relaxation in our DFT code, 3 runs (523 atoms): 74 to 164 s each on one H100."]}